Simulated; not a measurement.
{"material": "I4/mcm Ta₂Ni(110) on P-3m1 Ti₂O(10-10)", "family": "joints between two conductors", "design": {"substrate": "Ti2O", "film": "Ta2Ni", "fit": 1}, "method": "One abrupt interface between two stoichiometric slabs in vacuum, at 0 K, with the film strained to the substrate. Each crystal was relaxed beforehand in r²SCAN+rVV10 in VASP. The learned potential PET-MAD ranked its faces and endings, and with D3 chose the arrangement, and but for a ferromagnet set the film's thinning and inner displacements and each slab's far face, which DFT holds as they are. r²SCAN+rVV10 in our DFT code (PAW, 480 eV, dipole correction) relaxed up to 6 Å on each side of the interface, and the same atoms of each slab alone, for up to three pairs of endings. The values are those of the pair with the highest work of separation less what its two cuts cost in the potential.", "check_against_measurements": {"summary": "The works were compared with published values for 30 pairs. The 6 pairs of solid elements, whose values rest on estimated surface energies, were 0.27 J/m² off (root mean square), but the 24 of a metal on a carbide, nitride or boride, mostly measured as liquid drops and then raised by 28% (the median by which the solid metals' calculated surface energies exceed their liquids' measured surface tensions), were 1.3 J/m² too high on average, and their differences hardly beat predicting none (1.15 against 1.26 J/m²). The work functions of 41 faces, nearly all of elements, were 0.31 eV off, and 0.11 eV too low on average. Works between other compounds, and the distance, are unchecked. About a fifth of the library was added after this comparison: most of its magnets, ordered alloys and semimetals, every crystal of over 24 atoms, and those with Pr, Nd or a noble gas.", "properties": {"work of separation": {"bar": "missed, with an error in a change of 1.18 J/m², against a bar of 0.45 and 1.44 for predicting no change", "least_change_taken_as_resolved": "1.45 J/m²"}, "contact potential": {"bar": "missed, with an error in a change of 0.41 eV, against a bar of 0.30 and 0.82 for predicting no change", "least_change_taken_as_resolved": "0.45 eV"}}}, "known_limit": "Where a line on other endings gives only their values, their warnings weren't printed. Such an ending may have a field, charge in its bands, next to no gap or rearranged atoms, as about half of those in a test of junctions did.", "warnings": ["Nothing tests whether the two crystals would react, or whether this interface could be grown. Other faces, endings or oxygen contents can give very different values."], "substrate": {"formula": "Ti2O", "space_group": "P-3m1", "lattice_lengths_A": [2.948, 2.948, 4.814], "face": "(10-10)", "cells_in_the_ending": 1, "outer_planes_before_relaxing": "Ti, Ti at 0.9 Å, O at 1.7 Å, Ti at 2.6 Å", "bare_work_function_eV": 3.76}, "film": {"formula": "Ta2Ni", "space_group": "I4/mcm", "lattice_lengths_A": [6.167, 6.167, 4.831], "face": "(110)", "cells_in_the_ending": 1, "outer_planes_before_relaxing": "Ta₂, Ta at 1.4 Å, Ni₂ at 2.2 Å, Ta at 3.0 Å", "bare_work_function_eV": 3.95}, "fit": "2 cells of Ta₂Ni(110) on 3 of Ti₂O(10-10), with [001] along [0001], in 42.6 Å² and 81 atoms; the film is strained by +1.4% and −0.4% in the plane and −0.5% along its normal", "values": {"work_of_separation_J_per_m2": 5.13, "shortest_distance_across_A": 2.66, "contact_potential_eV": 0.18}, "standard_errors": {}, "definitions": {"work_of_separation_J_per_m2": "The energy to part the interface into two relaxed slabs, with the film still strained.", "shortest_distance_across_A": "The shortest distance between an atom of the substrate and one of the film.", "contact_potential_eV": "The film's work function less the substrate's, on the bare faces that join."}, "search": ["the learned potential PET-MAD, with D3's dispersion, relaxed 48 placings of 6 pairs of endings, and has a work of separation of 5.40 J/m² for this one", "Ti₂O ends, before relaxing and in one cell of its face, in Ti, Ti at 0.9 Å, O at 1.7 Å, Ti at 2.6 Å", "Ta₂Ni ends, before relaxing and in one cell of its face, in Ta₂, Ta at 1.4 Å, Ni₂ at 2.2 Å, Ta at 3.0 Å"], "other_endings": ["in the same DFT with Ta₂Ni ending in Ni₂, Ta at 0.8 Å, Ta₂ at 2.2 Å, which ranks 0.29 J/m² behind: contact potential +0.57 eV and work of separation 5.07 J/m²", "in the same DFT with Ta₂Ni ending in Ta, Ni₂ at 0.8 Å, Ta at 1.6 Å, Ta₂ at 3.0 Å, which ranks 0.74 J/m² behind: contact potential +0.21 eV and work of separation 4.40 J/m²"], "bonding": "shortest distance across 2.66 Å (Ta–Ti, the film's atom first); contacts within 1.17 times their covalent radii and 0.7 Å of both atoms' shortest: Ta–Ti 32.9 per nm² at 2.66–3.30 Å", "structure": {"cell_A": [[0.0, 4.814, 0.0], [-8.844, 0.0, 0.0], [0.0, 0.0, 38.4]], "symbols": "O Ti Ti O Ti Ti O Ti Ti O Ti Ti O Ti Ti O Ti Ti O Ti Ti O Ti Ti O Ti Ti O Ti Ti O Ti Ti O Ti Ti O Ti Ti O Ti Ti O Ti Ti Ta Ni Ni Ta Ta Ta Ta Ni Ni Ta Ta Ta Ta Ni Ni Ta Ta Ta Ta Ni Ni Ta Ta Ta Ta Ni Ni Ta Ta Ta Ta Ni Ni Ta Ta Ta", "substrate_atoms": 45, "positions_from_the_learned_potential_A": [[-4.42, 4.73, 6.92], [-2.95, 3.67, 7.58], [-4.42, 1.33, 8.31], [-2.95, 0.01, 9.25], [-4.43, 3.52, 10.12], [-5.89, 1.29, 10.94], [-4.42, 0.0, 11.79], [-2.95, 3.52, 12.64], [-4.42, 1.29, 13.46], [-2.93, 0.0, 14.33], [-4.41, 3.53, 15.17], [-5.89, 1.28, 15.94], [-4.4, 4.8, 16.83], [-2.95, 3.71, 17.89], [-4.57, 1.24, 18.44], [-1.47, 4.73, 6.92], [-8.84, 3.67, 7.58], [-1.47, 1.33, 8.31], [-8.84, 0.01, 9.25], [-1.48, 3.52, 10.12], [-2.95, 1.29, 10.94], [-1.47, 0.0, 11.79], [-0.0, 3.52, 12.64], [-1.47, 1.3, 13.48], [-0.01, 0.0, 14.34], [-1.47, 3.55, 15.25], [-2.97, 1.32, 15.99], [-1.47, 0.07, 16.88], [-0.0, 3.72, 17.9], [-1.47, 1.55, 18.35], [-7.37, 4.73, 6.92], [-5.9, 3.67, 7.58], [-7.36, 1.33, 8.31], [-5.89, 0.01, 9.25], [-7.37, 3.52, 10.12], [-8.84, 1.29, 10.94], [-7.37, 0.0, 11.79], [-5.9, 3.52, 12.64], [-7.37, 1.29, 13.46], [-5.89, 4.8, 14.3], [-7.38, 3.53, 15.17], [-8.82, 1.32, 15.99], [-7.39, 4.8, 16.83], [-5.9, 3.55, 17.63], [-7.22, 1.24, 18.44], [-1.46, 0.77, 31.48], [-8.1, 4.38, 31.02], [-8.1, 1.97, 31.02], [-1.47, 3.18, 30.16], [-0.07, 0.77, 28.83], [-2.86, 0.77, 28.83], [-1.46, 3.18, 27.45], [-8.1, 1.97, 26.69], [-8.1, 4.38, 26.69], [-1.46, 0.77, 25.91], [-0.08, 3.17, 24.56], [-2.86, 3.17, 24.56], [-1.46, 0.76, 23.16], [-8.09, 4.37, 22.43], [-8.1, 1.99, 22.41], [-1.47, 3.14, 21.33], [-0.07, 0.7, 20.42], [-2.86, 0.7, 20.41], [-5.89, 3.18, 31.48], [-3.68, 1.97, 31.02], [-3.68, 4.38, 31.02], [-5.89, 0.77, 30.16], [-4.49, 3.18, 28.83], [-7.29, 3.18, 28.83], [-5.88, 0.77, 27.45], [-3.68, 4.38, 26.69], [-3.68, 1.97, 26.69], [-5.88, 3.18, 25.91], [-4.5, 0.77, 24.54], [-7.28, 0.77, 24.55], [-5.88, 3.18, 23.13], [-3.67, 1.99, 22.41], [-3.68, 4.37, 22.43], [-5.89, 0.79, 21.39], [-4.5, 3.22, 20.3], [-7.28, 3.22, 20.3]], "relaxed_positions_A": [[-4.42, 4.73, 6.92], [-2.95, 3.67, 7.58], [-4.42, 1.33, 8.31], [-2.95, 0.01, 9.25], [-4.43, 3.52, 10.12], [-5.89, 1.29, 10.94], [-4.42, 0.0, 11.79], [-2.95, 3.52, 12.64], [-4.42, 1.31, 13.47], [-2.93, 0.01, 14.33], [-4.41, 3.53, 15.19], [-5.89, 1.29, 15.96], [-4.41, 4.82, 16.82], [-2.93, 3.72, 17.92], [-4.57, 1.23, 18.47], [-1.47, 4.73, 6.92], [-8.84, 3.67, 7.58], [-1.47, 1.33, 8.31], [-8.84, 0.01, 9.25], [-1.48, 3.52, 10.12], [-2.95, 1.29, 10.94], [-1.47, 0.0, 11.79], [0.0, 3.52, 12.64], [-1.47, 1.32, 13.49], [-0.01, 0.01, 14.33], [-1.47, 3.55, 15.26], [-2.97, 1.33, 16.01], [-1.47, 0.08, 16.87], [-0.02, 3.73, 17.92], [-1.47, 1.54, 18.37], [-7.37, 4.73, 6.92], [-5.9, 3.67, 7.58], [-7.36, 1.33, 8.31], [-5.89, 0.01, 9.25], [-7.37, 3.52, 10.12], [-8.84, 1.29, 10.94], [-7.37, 0.0, 11.79], [-5.9, 3.52, 12.64], [-7.37, 1.31, 13.47], [-5.9, 4.82, 14.3], [-7.38, 3.53, 15.19], [-8.82, 1.33, 16.01], [-7.38, 4.82, 16.82], [-5.89, 3.57, 17.67], [-7.22, 1.23, 18.47], [-1.47, 0.76, 31.56], [-8.1, 4.37, 31.1], [-8.1, 1.96, 31.1], [-1.47, 3.16, 30.24], [-0.07, 0.75, 28.91], [-2.87, 0.76, 28.91], [-1.47, 3.16, 27.53], [-8.1, 1.96, 26.77], [-8.1, 4.37, 26.77], [-1.47, 0.75, 25.99], [-0.07, 3.16, 24.62], [-2.86, 3.16, 24.62], [-1.47, 0.75, 23.21], [-8.09, 4.35, 22.49], [-8.1, 1.96, 22.47], [-1.47, 3.12, 21.44], [-0.08, 0.67, 20.46], [-2.86, 0.67, 20.46], [-5.89, 3.16, 31.56], [-3.68, 1.96, 31.1], [-3.68, 4.37, 31.1], [-5.89, 0.76, 30.24], [-4.5, 3.16, 28.91], [-7.29, 3.16, 28.91], [-5.89, 0.76, 27.53], [-3.68, 4.37, 26.77], [-3.68, 1.96, 26.77], [-5.89, 3.16, 25.99], [-4.5, 0.75, 24.62], [-7.28, 0.75, 24.62], [-5.89, 3.15, 23.18], [-3.68, 1.96, 22.47], [-3.69, 4.35, 22.49], [-5.89, 0.76, 21.46], [-4.5, 3.18, 20.33], [-7.28, 3.18, 20.33]], "largest_force_eV_per_A": 0.029}, "run_times": ["structure search with the learned potential PET-MAD and D3 (81 atoms): 156 s on 16 vCPUs (AMD EPYC).", "r²SCAN+rVV10 relaxation of a slab in our DFT code, 7 runs (36 to 81 atoms): 37 to 186 s each on 16 vCPUs (AMD EPYC).", "r²SCAN+rVV10 single point of a slab in our DFT code, 7 runs (36 to 81 atoms): 38 to 202 s each on 16 vCPUs (AMD EPYC, Intel Xeon)."]}